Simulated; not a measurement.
{"formula": "RuOsSb4", "space_group": "P2/m", "property": "band gap", "method": {"name": "HSE06, without phonons or spin–orbit coupling, but for the values that name the coupling", "program": "dft", "known_error": "In our tests on 13 compounds of Ru, Rh or Os without moments, to which it gave under 2.3 eV, HSE06's gap was always wider than the measured one, by 0.35 eV on average."}, "notes": ["HSE06's band edges were sought on its k-mesh, at points where the ground state's bands lie at or near their edges, and where its own levels pointed to a narrower gap. So a place that symmetry doesn't fix is usually taken from those bands, and is only rough.", "The change that spin–orbit coupling makes to the gap is from HSE06 made self-consistent with it.", "Coordinates of k are in the reciprocal axes of the conventional cell."], "structure": {"cell": {"a": 5.972, "b": 3.229, "c": 6.719, "beta": 90.07}, "sites": [["Ru", "1a", 0, 0, 0], ["Os", "1h", 0.5, 0.5, 0.5], ["Sb", "2m", 0.1819, 0, 0.6416], ["Sb", "2n", 0.3174, 0.5, 0.1408]], "relaxed_in": "r²SCAN", "starting_structure": "a calculated one from the Open Quantum Materials Database"}, "values": {"band_gap_eV": 0.58, "gap_type": "indirect", "valence_top_at": "zone-boundary point k = (0.5, 0.5, −0.5)", "conduction_bottom_at": "near k = (0, 0.28, 0)", "least_direct_gap_eV": 1.17, "least_direct_gap_at": "near k = (0.02, 0.27, −0.26)", "band_gap_with_spin_orbit_eV": 0.63, "least_direct_gap_with_spin_orbit_eV": 1.19}, "ground_state": {"method": "r²SCAN", "program": "dft", "energy_above_hull_meV_per_atom": 0, "band_gap_eV": 0.27, "band_gap_with_spin_orbit_eV": 0.31, "magnetic_order": "none"}, "run_times": {"this_property": ["HSE06 single point with band energies, 2 runs (6 atoms): 8 s (45 k-points, bands at 3 k-points) and 24 s (108 k-points, bands at 9 k-points) on 16 vCPUs.", "HSE06+SOC single point with band energies (6 atoms, 45 k-points, bands at 3 k-points): 74 s on 16 vCPUs (Intel Xeon).", "Together these used 28 vCPU-minutes."]}}